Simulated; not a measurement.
{"formula": "MnPd5Al", "space_group": "P4/mmm", "property": "orbital make-up of the electronic states", "method": {"name": "r²SCAN, with Löwdin's projections of the states", "program": "our DFT code", "known_error": "In our tests on 61 crystals, our DFT code and VASP agreed within 0.05 eV on a centre and 1 point on a share nine times in ten, but another choice of orbitals often changes a share by 10 to 60% of itself, and typically moves a centre by 0.1 eV, or by 0.3 for an early metal's d and 0.7 for a metal's p."}, "notes": ["Our DFT code projects the states on free atoms' orbitals, made orthogonal by Löwdin's method, and our own script averages over energy, so counts and shares are approximate.", "A shell's centre is the mean energy of the middle 80% of its filled states, over all its element's atoms, and its marks are the means around their 10% and 90% points. Its count includes its share of the bonds, so a formally empty shell has one too.", "Energies are from the Fermi level, and states are counted down to −12 eV, or −17 for Al 3p. A shell may have gaps between its marks, so its centre is a mean and needn't be a level. Weight in a distant band can pull a mark far out, and the centre too.", "Densities of states are of both spins, and are converged to about 5%, except beside narrow peaks and in dips. Those at the Fermi level are averaged over about 0.1 eV, so beside a steep edge they take in its tail.", "The rest of the states lies in shells that aren't named, such as most elements' outer s, or in no orbital, as between the atoms. Most metals' empty p shells aren't projected on, so their neighbours' counts and shares take in part of that weight.", "The remaining notes are on the crystal's structure and ground state.", "r²SCAN can give a metal moments that are too large, or that the real one lacks, and can choose the wrong order."], "structure": {"cell": {"a": 3.99, "c": 6.785}, "sites": [["Mn", "1a", 0, 0, 0], ["Pd", "1c", 0.5, 0.5, 0], ["Pd", "4i", 0, 0.5, 0.2819], ["Al", "1d", 0.5, 0.5, 0.5]], "relaxed_in": "r²SCAN", "starting_structure": "a calculated one from the Alexandria database"}, "values": {"filled_shells": {"Mn 3d": {"electrons_per_atom": 5.4, "centre_eV": -2.96, "lower_mark_eV": -4.5, "upper_mark_eV": -1.1}, "Pd 4d": {"electrons_per_atom": 9.4, "centre_eV": -2.61, "lower_mark_eV": -4.5, "upper_mark_eV": -0.8}, "Al 3p": {"electrons_per_atom": 1.9, "centre_eV": -3.32, "lower_mark_eV": -5.3, "upper_mark_eV": -0.6}}, "states_at_the_fermi_level_per_eV_per_atom": 0.38, "mean_states_per_eV_per_atom_in_ranges_from_the_fermi_level": {"−1.5 to 0 eV": 1.31, "−0.3 to 0 eV": 0.69, "0 to 0.3 eV": 0.27, "0 to 1.5 eV": 0.26}, "shares_at_the_fermi_level_percent": {"Pd 4d": 54, "Al 3p": 11, "Mn 3d": 9, "the rest": 26}, "states_at_the_fermi_level_per_eV_per_atom_of_its_element": {"Mn 3d": 0.23, "Pd 4d": 0.29, "Al 3p": 0.29}}, "ground_state": {"method": "r²SCAN", "program": "our DFT code", "energy_above_hull_meV_per_atom": 88, "magnetic_order": "antiferromagnetic"}, "notes_on_the_results": {"notes": ["Within 1.5 eV of the Fermi level the density of states, per eV and atom and averaged over about 0.1 eV, is highest (2.01) at −1.35 eV. Within 1.5 eV of the Fermi level it is lowest (0.16) at the upper end of that range."]}, "run_times": {"this_property": ["Our DFT code, r²SCAN single point with density of states (14 atoms, 243 k-points, 1,445-point k-mesh for the density of states, spin-polarised): 19 s on 16 vCPUs (AMD EPYC)."]}}